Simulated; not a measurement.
{"formula": "MgPtAu2", "space_group": "P4/mmm", "property": "relaxed structure and formation energy", "method": {"name": "r²SCAN", "program": "dft", "known_error": "On alloys and other crystals with few anions or none in our tests, it missed measured formation enthalpies by 0.05 eV per atom and volumes by 1.5% on average. Its competing phases and elements may have used one too. Put on one zero, their energies agreed within 0.13 meV per atom in nine of ten, but about one magnetic run in fifty ended in another state."}, "notes": ["A learned potential took the relaxation's first steps, and DFT finished it. No distortion of lower symmetry was looked for, except any that an order of spins or orbitals brings, so the crystal may be unstable against one.", "The values with spin–orbit coupling rest on a further run, with no atom moved. All the others leave it out.", "The hull is built from a list of measured and predicted phases of these elements, in the same method. Most of those were relaxed by a learned potential and then loosely by DFT, which in a few left the potential's cell as it was.", "In our tests the cohesive energies of 22 transition metals missed by 0.4 eV per atom on average, and a compound carries its elements' errors in proportion.", "The states at the Fermi level are averaged over about 0.1 eV.", "The formation energy is relative to hcp Mg, fcc Pt and fcc Au."], "values": {"formation_energy_eV_per_atom": -0.52, "energy_above_hull_meV_per_atom": 0, "cohesive_energy_eV_per_atom": 4.08, "band_gap_eV": 0.0, "states_at_fermi_level_per_eV_per_atom": 0.17, "unenhanced_sommerfeld_coefficient_mJ_per_K2_per_mol_of_atoms": 0.4, "density_g_per_cm3": 15.56, "volume_Å3_per_atom": 16.36, "magnetic_order": "none", "formation_energy_with_spin_orbit_eV_per_atom": -0.52, "band_gap_with_spin_orbit_eV": 0.0, "states_at_fermi_level_with_spin_orbit_per_eV_per_atom": 0.17, "dimensions_of_bonding": 3, "is_polar": false, "nearest_neighbours_Å": {"Au–Au": 2.84, "Mg–Pt": 2.84}, "neighbours": {"Mg": "4 Pt at 2.84 Å and 8 Au at 2.85 Å [cuboctahedron]", "Pt": "4 Mg at 2.84 Å and 8 Au at 2.85 Å [cuboctahedron]", "Au": "4 Au at 2.84 Å, 4 Mg at 2.85 Å and 4 Pt at 2.85 Å [cuboctahedron]"}, "lowest_mixture_of_other_formulas": [{"formula": "Mg3Pt4Au5", "space_group": "P2/m", "share_of_atoms": 0.75, "formation_energy_eV_per_atom": -0.543, "structure_is_from": "our own calculations"}, {"formula": "MgAu3", "space_group": "Cmcm", "share_of_atoms": 0.25, "formation_energy_eV_per_atom": -0.408, "structure_is_from": "the Materials Project"}], "energy_above_that_mixture_meV_per_atom": -11}, "structure": {"cell": {"a": 4.021, "c": 4.049}, "sites": [["Mg", "1a", 0, 0, 0], ["Pt", "1c", 0.5, 0.5, 0], ["Au", "2e", 0, 0.5, 0.5]], "relaxed_in": "r²SCAN", "before_relaxation": {"source": "a calculated one from the Alexandria database", "space_group": "P4/mmm", "cell": {"a": 4.077, "c": 4.058}, "sites": [["Mg", "1a", 0, 0, 0], ["Pt", "1c", 0.5, 0.5, 0], ["Au", "2e", 0, 0.5, 0.5]]}}, "notes_on_the_results": {"notes": ["Learned potentials relaxed some other structures of this formula and put them higher, and DFT didn't calculate them. The nearest is in space group Fm-3m, and is estimated to lie about 135 meV per atom higher.", "The relaxed crystal is itself among the listed phases, one from Alexandria.", "No lower state came from starting with parallel spins.", "Its electrons could fill whole bands, but these overlap the next by at least 1.97 eV."]}, "run_times": {"relaxation_and_ground_state": ["The learned potential PET-MAD, first guess at the structure, which DFT may not use (4 atoms): 13 s on 4 vCPUs (AMD EPYC).", "r²SCAN single point, 4 runs (4 atoms): from 7 s (128 k-points, spin-polarised) to 10 s (432 k-points, spin-polarised, light settings) on 4 vCPUs (AMD EPYC), summing to 31 s.", "r²SCAN relaxation (4 atoms, 588 k-points, 4 steps): 10 s on 4 vCPUs (AMD EPYC).", "r²SCAN relaxation (4 atoms, 3,168 k-points, 6 steps): 12 s on 16 vCPUs (AMD EPYC).", "r²SCAN single point with band energies (4 atoms, 640 k-points, bands at 292 k-points): 12 s on 4 vCPUs (AMD EPYC).", "r²SCAN single point with density of states (4 atoms, 2,000 k-points): 15 s on 4 vCPUs (AMD EPYC).", "r²SCAN+SOC single point with density of states (4 atoms, 2,000 k-points): 22 s on 16 vCPUs (AMD EPYC).", "Together these used 14 vCPU-minutes."]}}